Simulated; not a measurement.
{"fragment": "SiH3SiH2", "formula": "Si2H5", "face": "Mo₅Si₃(110)", "about": "Part of a network of reactions for the thermal atomic layer deposition of Mo5Si3 on itself. The slab was cut from the crystal at rev-vdW-DF2's lattice (a = 9.661, c = 4.905 Å), and is 6.8 Å thick, with its lowest 39% of atoms held and Si outermost. In rev-vdW-DF2 it had the lowest surface energy of 18 endings of 3 low-index faces that aren't polar, each in its smallest cell, at chemical potentials midway between those of the film's equilibria with its two neighbouring solids. In rev-vdW-DF2's tests of this slab with Cl, CO and an adatom, a finer k-mesh than the energies' moved an energy of adsorption by up to 0.01 eV (0.7%), a wider cell (where the site was the same) by 0.010 eV (0.5%), and more held layers by 0.11 eV (5.8%), where the percentages are of those energies' mean size.", "method": "Plane-wave PAW DFT. rev-vdW-DF2 made the structures and vibrations, from starts that learned potentials proposed, and r²SCAN+rVV10, optB88-vdW and RPBE are single points on those structures. optB88-vdW is close kin to rev-vdW-DF2, so their agreement shows little, and RPBE has no dispersion, so it binds large fragments too weakly. A star marks what is adsorbed. Each fragment is alone in its cell on a clean face, where a film that grows is crowded and rough. Energies are electronic, with no zero-point energy unless they say so. The slab is Mo30Si24, with its lowest 21 atoms held, in a cell of 1.01 nm² by 25 Å, with a dipole correction. Its k-mesh is 2×2 shifted for structures and 3×3 for energies, which are extrapolated from a Gaussian smearing of 0.2 eV. Each energy had a search for lower electronic states. rev-vdW-DF2's also tested for a magnet, and the other methods have spin only where it found one. Free molecules and solids were relaxed in rev-vdW-DF2 too, in cells and meshes of their own, and each method has one cutoff for them and the slab. Atoms count as bonded within 1.22 times the sum of their covalent radii plus 0.1 Å, and hollows of different stacking aren't told apart. Wavenumbers are with the slab held still, so by the reduced mass the stretch of a bond to one of its atoms is too low, by up to about half where that atom is much the lighter.", "search": "The learned potential PET-MAD relaxed 40 starts, which were made by docking it at random sites. It then tried 16 changes to the lowest. Another learned potential relaxed 96 more starts. DFT relaxed 6 of the proposed structures.", "known_errors": ["Against 9 binding energies of H, O and small molecules on Ru, Rh and Ir, derived from measurements, the mean absolute error was 0.33 eV (29% of the mean size) in rev-vdW-DF2, 0.49 (43%) in r²SCAN+rVV10, 0.33 (29%) in optB88-vdW and 0.29 (25%) in RPBE. In rev-vdW-DF2, all of them were too strong. RPBE's error is mostly that of NH₃ and two alkanes, which it binds too weakly or not at all. In rev-vdW-DF2, 7 differences between them of over 0.2 eV (0.61 on average) were 25% off, and 100% had the right sign. So rev-vdW-DF2 missed our pass mark (0.2 eV and 25%, with differences under 50% off and 85% right in sign). Trends between faces are barely tested. No measured case had a halogen, a precursor or a large ligand, or was on Mo or a compound.", "A random 75 early fragments were searched again, about three times as hard and from another seed. In rev-vdW-DF2 that found a state over 0.1 eV lower (3% of a mean formation energy) in 6 of them, by at most 0.8 eV. The larger ones among them had had about 50 to 65 starts on PET-MAD, where later ones have 112."], "first_starts_that_became_something_else_on_PET-MAD": {"SiH3SiH* + H*": 6, "SiH2SiH2* + H*": 6, "SiH2SiH* + 2 H*": 2, "2 SiH2* + H*": 1}, "formation_energy_eV": {"reaction": "2 SiH4(g) → SiH3SiH2* + 1.5 H2(g)", "rev-vdW-DF2": -1.37, "r²SCAN+rVV10": -1.5, "optB88-vdW": -1.18, "RPBE": -0.48, "range": "1.02 eV, 90% of their mean size (0.32 eV without RPBE)", "signs": "agree"}, "in_rev-vdW-DF2": {"bonded": "Si to 1 Mo and 1 Si; Si to 2 Mo; H to 1 Mo", "bonds_to_the_slab_Å": {"Si1–Si(s)": [2.28], "Si1–Mo(s)": [2.69], "Si4–Mo(s)": [2.56, 2.58], "H6–Mo(s)": [1.8]}, "own_bonds_Å": {"Si1–H2": 1.5, "Si1–H3": 1.5, "Si1–Si4": 2.53, "Si4–H5": 1.51, "Si4–H6": 1.71, "Si4–H7": 1.5}, "bader_charge_e": -0.18, "bader_charges_e": {"Si1": 1.33, "H2": -0.63, "H3": -0.62, "Si4": 1.49, "H5": -0.62, "H6": -0.49, "H7": -0.64}, "work_function_eV": {"clean": 4.92, "with_it": 4.75}, "d_band_centre_of_the_bonded_atoms_when_clean_eV": -0.32, "largest_move_of_a_slab_atom_Å": 0.25, "wavenumbers_cm-1": "93 97 174 279 291 349 449 485 492 550 589 658 673 878 928 1007 1538 2050 2104 2105 2129", "poses_and_their_eV_above_it_on_the_structures_mesh": [["Si to 2 Mo and 1 Si (×2); H to 1 Mo (×3)", -0.02], ["Si to 1 Mo and 1 Si; Si to 2 Mo; H to 1 Mo", 0.0], ["Si to 2 Mo; H to 1 Mo", 0.04], ["Si to 2 Mo and 1 Si; H to 1 Mo (×2); Si to 1 Mo and 1 Si", 0.13], ["Si to 2 Mo and 1 Si; H to 1 Mo (×2); Si to 1 Mo and 1 Si", 0.21]], "structure_Å": "Si1 0.00 0.00 1.64; H2 1.36 -0.48 2.05; H3 -0.86 0.28 2.83; Si4 0.39 2.48 1.32; H5 1.35 2.11 2.42; H6 1.19 3.90 0.79; H7 -0.69 3.26 2.01; Mo(s) -0.28 1.16 -0.77; Si(s) -0.90 -1.38 0.05; Mo(s) 1.57 3.24 -0.84"}, "run_times": ["a search for a fragment's poses with the learned potential PET-MAD (61 atoms): 137 s on 16 vCPUs (Intel Xeon).", "relaxations with a learned potential, and not DFT (61 atoms): 19 s on one shared H100.", "rev-vdW-DF2 relaxation of a slab, 7 runs (54 to 61 atoms): 20 to 182 s each on 16 vCPUs (AMD EPYC, Intel Xeon).", "rev-vdW-DF2 single point on a slab, with a search for lower electronic states, 4 runs (54 to 61 atoms): 17 to 542 s each on 16 vCPUs (AMD EPYC, Intel Xeon).", "r²SCAN+rVV10 single point on a slab, with a search for lower electronic states, 2 runs (54 to 61 atoms): 51 to 262 s each on 16 vCPUs (AMD EPYC, Intel Xeon).", "optB88-vdW single point on a slab, with a search for lower electronic states, 2 runs (54 to 61 atoms): 41 to 42 s each on 16 vCPUs (AMD EPYC, Intel Xeon).", "RPBE single point on a slab, with a search for lower electronic states, 2 runs (54 to 61 atoms): 28 to 41 s each on 16 vCPUs (Intel Xeon).", "rev-vdW-DF2 force constants of an adsorbate by finite differences in the DFT code, 2 runs (61 atoms): 191 to 259 s each on 16 vCPUs (AMD EPYC, Intel Xeon)."]}